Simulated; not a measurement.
{"formula": "Sr2Ir12Si7", "space_group": "P-6", "property": "orbital make-up of the electronic states", "method": {"name": "r²SCAN, with Löwdin's projections of the states", "program": "our DFT code", "known_error": "In our tests on 61 crystals, our DFT code and VASP agreed within 0.05 eV on a centre and 1 point on a share nine times in ten, but another choice of orbitals often changes a share by 10 to 60% of itself, and typically moves a centre by 0.1 eV, or by 0.3 for an early metal's d and 0.7 for a metal's p."}, "notes": ["Our DFT code projects the states on free atoms' orbitals, made orthogonal by Löwdin's method, and our own script averages over energy, so counts and shares are approximate.", "A shell's centre is the mean energy of the middle 80% of its filled states, over all its element's atoms, and its marks are the means around their 10% and 90% points. Its count includes its share of the bonds, so a formally empty shell has one too.", "Energies are from the Fermi level, and states are counted down to −12 eV, or −17 for Si 3p. A shell may have gaps between its marks, so its centre is a mean and needn't be a level. Weight in a distant band can pull a mark far out, and the centre too.", "Densities of states are of both spins, and are converged to about 5%, except beside narrow peaks and in dips. Those at the Fermi level are averaged over about 0.1 eV, so beside a steep edge they take in its tail.", "The rest of the states lies in shells that aren't named, such as most elements' outer s, or in no orbital, as between the atoms. Most metals' empty p shells aren't projected on, so their neighbours' counts and shares take in part of that weight.", "The empty d shell of Sr is projected on for the shares, and not for the counts.", "The d shell of Sr is wide enough to take in part of the neighbours' states, so its weight at the Fermi level can be too high.", "These states are calculated without spin–orbit coupling, which would split Ir 5d."], "structure": {"cell": {"a": 9.708, "c": 3.919}, "sites": [["Sr", "1a", 0, 0, 0], ["Sr", "1d", "1/3", "2/3", 0.5], ["Ir", "3j", 0.1017, 0.3935, 0], ["Ir", "3j", 0.3962, 0.2169, 0], ["Ir", "3k", 0.0526, 0.771, 0.5], ["Ir", "3k", 0.5375, 0.1046, 0.5], ["Si", "1e", "2/3", "1/3", 0], ["Si", "3j", 0.0736, 0.6262, 0], ["Si", "3k", 0.2669, 0.043, 0.5]], "relaxed_in": "r²SCAN", "starting_structure": "a calculated one from the Alexandria database"}, "values": {"filled_shells": {"Ir 5d": {"electrons_per_atom": 8.1, "centre_eV": -3.29, "lower_mark_eV": -6.2, "upper_mark_eV": -1.0}, "Si 3p": {"electrons_per_atom": 2.8, "centre_eV": -4.74, "lower_mark_eV": -7.4, "upper_mark_eV": -1.5}}, "states_at_the_fermi_level_per_eV_per_atom": 0.37, "mean_states_per_eV_per_atom_in_ranges_from_the_fermi_level": {"−1.5 to 0 eV": 0.69, "−0.3 to 0 eV": 0.41, "0 to 0.3 eV": 0.33, "0 to 1.5 eV": 0.39}, "shares_at_the_fermi_level_percent": {"Ir 5d": 69, "Si 3p": 16, "Sr 4d": 5, "the rest": 10}, "states_at_the_fermi_level_per_eV_per_atom_of_its_element": {"Sr 4d": 0.21, "Ir 5d": 0.45, "Si 3p": 0.17}}, "ground_state": {"method": "r²SCAN", "program": "our DFT code", "energy_above_hull_meV_per_atom": 0, "magnetic_order": "none"}, "notes_on_the_results": {"notes": ["Within 1.5 eV of the Fermi level the density of states, per eV and atom and averaged over about 0.1 eV, is highest (1.01) at −1.05 eV. Within 1.5 eV of the Fermi level it is lowest (0.088) at +0.70 eV."]}, "run_times": {"this_property": ["Our DFT code, r²SCAN single point with density of states, 2 runs (21 atoms, 225 k-points, 1,088-point k-mesh for the density of states): 72 to 74 s each on 16 vCPUs (AMD EPYC).", "Of these, the runs added for the analysis of the shells (methods run: r²SCAN) used 20 vCPU-minutes.", "Of these, the runs added for the analysis of the Fermi level (methods run: r²SCAN) used 19 vCPU-minutes.", "A calculation may also rest on runs that weren't added for it."]}}